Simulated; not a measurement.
{"formula": "C12H12Cu2N2O10", "space_group": "P-1", "property": "magnetic ground state among collinear orders", "method": {"name": "r²SCAN+rVV10", "program": "dft", "known_error": "On insulators without a U in our tests, it told rightly whether a magnet has a net moment or is an antiferromagnet in 124 of 135, missed measured ordered moments by 0.4 μB on average, and gave an order to 9 of 22 that really have none. Its competing phases and elements may have used any of our builds. Put on one zero, their energies agreed within 0.13 meV per atom in nine of ten, but about one magnetic run in fifty ended in another state."}, "notes": ["The moments are spins alone, and a site's is that within a sphere whose radius is about 0.4 of its atom's shortest bond.", "A label such as O1 counts that element's sites, in the structure's order.", "r²SCAN binds monovalent Cu in oxides too weakly against divalent Cu and the metal, by about 0.1 eV for each Cu atom in our test against measurement. So it makes Cu₂O unstable against CuO and Cu, though the real one is stable.", "Without a U, the gap in r²SCAN+rVV10 of a compound with moments on an open d shell can be several times too narrow."], "caution": "Some of these results are doubtful; see the notes after them.", "structure": {"cell": {"a": 6.127, "b": 6.66, "c": 9.492, "alpha": 98.82, "beta": 92.91, "gamma": 118.29}, "sites": [["N", "2i", 0.1514, 0.3578, 0.3969], ["H", "2i", 0.2616, 1.0324, 1.0026], ["H", "2i", 0.2632, 0.7056, 1.0253], ["H", "2i", 0.2594, 0.2022, 0.7557], ["H", "2i", 0.3434, 0.9268, 0.8658], ["H", "2i", 0.2515, 0.481, 0.9493], ["H", "2i", 0.422, 0.0863, 0.5427], ["Cu", "2i", 0.1508, 0.4189, 0.2028], ["C", "2i", 0.0626, 0.4307, 0.51], ["C", "2i", 0.0995, 0.3695, 0.6459], ["C", "2i", 0.2311, 0.2447, 0.6529], ["C", "2i", 0.2752, 0.2381, 0.4069], ["C", "2i", 0.3199, 0.18, 0.5353], ["C", "2i", 0.367, 0.1736, 0.2745], ["O", "2i", 0.0258, 0.4196, 0.7648], ["O", "2i", 0.2185, 0.8893, 0.9333], ["O", "2i", 0.2973, 0.5801, 0.0443], ["O", "2i", 0.3187, 0.2403, 0.162], ["O", "2i", 0.484, 0.0645, 0.276]], "relaxed_in": "r²SCAN+rVV10", "starting_structure": "a measured one from the Crystallography Open Database"}, "values": {"magnetic_order": "antiferromagnetic", "kind_of_order_is_decided_in_this_method": true, "net_moment_μB_per_formula_unit": 0.0, "site_moments_μB": {"N": [0.06, -0.06], "Cu": [0.67, -0.67], "O1": [0.06, -0.06], "O4": [0.05, -0.05]}, "list_of_orders": [{"order": "the ground state's order (spins opposed in all of the Cu–Cu pairs at 4.67 Å, all at 5.68 Å, all at 5.73 Å and 1/3 at 6.13 Å)", "energy_meV_per_magnetic_atom": -6.3}, {"order": "spins opposed in all of the Cu–Cu pairs at 4.67 Å, none at 5.68 Å, all at 5.73 Å and 1/3 at 6.13 Å", "energy_meV_per_magnetic_atom": -6.2}, {"order": "spins opposed in none of the Cu–Cu pairs at 4.67 Å, all at 5.68 Å, all at 5.73 Å and all at 6.13 Å", "energy_meV_per_magnetic_atom": -6.2}, {"order": "spins opposed in none of the Cu–Cu pairs at 4.67 Å, none at 5.68 Å, all at 5.73 Å and all at 6.13 Å", "energy_meV_per_magnetic_atom": -6.1}, {"order": "parallel spins", "energy_meV_per_magnetic_atom": 0}]}, "ground_state": {"method": "r²SCAN+rVV10", "program": "dft", "energy_above_hull_meV_per_atom": 154}, "notes_on_the_results": {"notes": ["By their coarse meshes of k-points, the list's energies can be several meV off.", "Its volume ends 7% smaller than in the measured structure from which it began. The calculation leaves out thermal and zero-point expansion.", "Spins are opposed in all of the Cu–Cu pairs at 4.67 Å and in all at 5.68 Å. The spins form alternating (001) layers, 3.8 to 5.5 Å apart.", "This is the lowest state found from 17 collinear starts. The list's distances and energies, per Cu, are from rougher runs with fewer k-points, on the structure relaxed from parallel spins. With the two compared states relaxed and with the full k-points, this state lies 6.3 meV per Cu below parallel spins. The list leaves out further states, from −6.1 up."]}}